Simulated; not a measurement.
{"formula": "Si", "space_group": "Fd-3m", "property": "a dopant's or impurity's charge states, levels and formation energy", "of": {"defect": "Ca on Si's site"}, "series": ["Guests on Si's site in Si (Fd-3m)", "Ca on Si's site in different crystals"], "results": {"r²SCAN": {"method": {"name": "r²SCAN supercell at one k-point, searched from several starting structures in PBEsol, corrected for its size, and set against HSE06's band edges, with the energies of the states that are stable or nearly so from a larger supercell of 128 atoms at four k-points", "program": "VASP 6.6.1 for the supercells and the alignment of the band edges, and our DFT code for the host's permittivities, gap in HSE06 and competing phases, with our own scripts for the search, the relaxations and the size correction", "known_error": "As it's run here, against 16 measured levels of s and p elements on a site (12 in Si or Ge), this method was 0.09 eV off on average, or 7% of the gap (34% at worst), where guessing mid-gap is 31% off. That passed our mark. It gave no value for 2 more. The tests of the method as it's run here weren't blind: the calculation, and our rules for which values count, were refined after results on those cases had been seen, though nothing was fitted to them. Formation energies were checked only for 8 interstitial 3d metals in Si, and were 0.43 eV (16%) from measured ones on average, and mostly too low.", "formation_energies": "They are VASP's, all lowered by 0.04 eV, which is our DFT code's difference from it on single points at a charge of 0, each with its own elements. That is because VASP's PAW files here are lighter."}, "values": {"host_band_gap_in_HSE06_eV": 1.14, "stable_charges": [2, 1, 0, -1, -2], "transition_levels": [{"charges": "+2/+1", "above_valence_band_eV": 0.02, "below_conduction_band_eV": 1.12}, {"charges": "+1/0", "above_valence_band_eV": 0.53, "below_conduction_band_eV": 0.61}, {"charges": "0/-1", "above_valence_band_eV": 0.68, "below_conduction_band_eV": 0.46}, {"charges": "-1/-2", "above_valence_band_eV": 1.05, "below_conduction_band_eV": 0.09}], "formation_energy_with_fermi_level_at_valence_band_top_eV": {"+2": 3.81, "+1": 3.83, "0": 4.36, "-1": 5.03, "-2": 6.09}, "formation_energy_with_fermi_level_in_mid_gap_eV": 4.36, "growth_for_these_energies": {"favours_the_defect": "most", "chemical_potentials_from_elements_at_0_K_eV": {"Ca": -1.27, "Si": 0.0}, "in_equilibrium_with": ["solid CaSi₂ from the Materials Project"]}, "unpaired_electrons": {"+2": 0, "+1": 1, "0": 0, "-1": 1, "-2": 0}}, "bader_charges": {"method": "Bader's partition of r²SCAN's density in our DFT code, on VASP's structures and spins, in units of e. They are usually much smaller than formal charges.", "doubt": "For this defect, or for many in silicon, our DFT code warned of the partition, or left some electrons in basins without a nucleus. So all these charges may be far off.", "by_the_cell's_charge": {"+2": {"guest": 1.36, "atom_that_it_replaces": 0.0, "nearest_neighbours": [{"element": "Si", "count": 8, "mean_charge": -0.24, "in_the_perfect_crystal": 0.0}]}, "+1": {"guest": 1.33, "atom_that_it_replaces": 0.0, "nearest_neighbours": [{"element": "Si", "count": 8, "mean_charge": -0.24, "in_the_perfect_crystal": 0.0}]}, "0": {"guest": 1.32, "atom_that_it_replaces": 0.0, "nearest_neighbours": [{"element": "Si", "count": 6, "mean_charge": -0.22, "in_the_perfect_crystal": 0.0}]}, "−1": {"guest": 1.32, "atom_that_it_replaces": 0.0, "nearest_neighbours": [{"element": "Si", "count": 6, "mean_charge": -0.21, "in_the_perfect_crystal": 0.0}]}, "−2": {"guest": 1.31, "atom_that_it_replaces": 0.0, "nearest_neighbours": [{"element": "Si", "count": 7, "mean_charge": -0.16, "in_the_perfect_crystal": 0.0}]}}}, "second_code": {"method": "Our DFT code repeated the stable states in r²SCAN as single points on VASP's structures and spins, with its own PAW files and its own energies of the elements. It then searched each for a lower electronic state, with the spin free and the atoms held. The structures, the band edges, any change in a larger supercell and any hydrogen-like estimate are taken from the first calculation, so those aren't checked.", "levels_above_valence_band": {"(+2/+1)": {"VASP_eV": 0.02, "dft_eV": 0.01, "difference_as_percent_of_the_gap": -0.4}, "(+1/0)": {"VASP_eV": 0.53, "dft_eV": 0.51, "difference_as_percent_of_the_gap": -1.1}, "(0/−1)": {"VASP_eV": 0.68, "dft_eV": 0.67, "difference_as_percent_of_the_gap": -0.5}, "(−1/−2)": {"VASP_eV": 1.05, "dft_eV": 1.04, "difference_as_percent_of_the_gap": -1.5}}, "formation_energy_from_the_elements_in_mid_gap": {"VASP_eV": 3.13, "dft_eV": 3.08, "difference_as_percent": -1.4}, "search_by_charge": {"+2": "It found no state more than 0.05 eV lower.", "+1": "It found no state more than 0.05 eV lower.", "0": "It found no state more than 0.05 eV lower.", "−1": "It found no state more than 0.05 eV lower.", "−2": "It found no state more than 0.05 eV lower."}}, "g0w0": {"method": "Our DFT code ran G₀W₀ from r²SCAN, without spin–orbit coupling, on the host's own cell, with a k-mesh of 5×5×5, and on the defect's closed shells, with the supercell's 54 sites and one k-point. A closed shell's quasiparticle gives the level with the atoms held, and our own code corrects that for the cell's size, taking its charge as a point. VASP's energy of the relaxation that follows is added where an electron leaves, and subtracted where one arrives. A level that takes several electrons at once is the mean of its steps. These levels weren't converged in the cell's size or checked against measurements, and a d or f level can depend strongly on the functional from which G₀W₀ starts.", "host's_gap_eV": 1.29, "levels": {"(+2/+1)": {"r²SCAN's_level_as_percent_of_HSE06's_gap": 1, "G₀W₀'s_level_above_its_valence_band_eV": 0.04, "as_percent_of_its_gap": 3, "steps": [{"from_charge": 2, "to_charge": 1, "G₀W₀'s_level_with_the_atoms_held_eV": 0.06, "r²SCAN's_relaxation_energy_eV": 0.09, "change_in_a_larger_supercell_eV": 0.07}]}, "(+1/0)": {"r²SCAN's_level_as_percent_of_HSE06's_gap": 46, "G₀W₀'s_level_above_its_valence_band_eV": 0.61, "as_percent_of_its_gap": 47, "steps": [{"from_charge": 0, "to_charge": 1, "G₀W₀'s_level_with_the_atoms_held_eV": 0.3, "r²SCAN's_relaxation_energy_eV": 0.15, "change_in_a_larger_supercell_eV": 0.16}]}, "(0/−1)": {"r²SCAN's_level_as_percent_of_HSE06's_gap": 59, "G₀W₀'s_level_above_its_valence_band_eV": 0.75, "as_percent_of_its_gap": 58, "steps": [{"from_charge": 0, "to_charge": -1, "G₀W₀'s_level_with_the_atoms_held_eV": 1.29, "r²SCAN's_relaxation_energy_eV": 0.17, "change_in_a_larger_supercell_eV": -0.36}]}, "(−1/−2)": {"r²SCAN's_level_as_percent_of_HSE06's_gap": 92, "G₀W₀'s_level_above_its_valence_band_eV": 1.17, "as_percent_of_its_gap": 90, "steps": [{"from_charge": -2, "to_charge": -1, "G₀W₀'s_level_with_the_atoms_held_eV": 1.14, "r²SCAN's_relaxation_energy_eV": 0.23, "change_in_a_larger_supercell_eV": -0.2}]}}}}, "HSE06": {"method": {"name": "HSE06 supercell at one k-point, with the atoms relaxed from where r²SCAN left them after a search in PBEsol, and corrected for its size, with r²SCAN's changes of energy in a larger supercell of 128 atoms at four k-points", "program": "Our DFT code, after the semilocal runs in VASP 6.6.1, with our own scripts for the search, the relaxations and the size correction", "known_error": "As it's run here, against 18 measured levels of s and p elements on a site (13 in Si or Ge), this method was 0.08 eV off on average, or 9% of the gap (36% at worst), and mostly too high, where guessing mid-gap is 32% off. That passed our mark. The tests of the method as it's run here weren't blind: the calculation, and our rules for which values count, were refined after results on those cases had been seen, though nothing was fitted to them."}, "values": {"host_band_gap_eV": 1.14, "stable_charges": [1, 0, -1, -2], "transition_levels": [{"charges": "+1/0", "above_valence_band_eV": 0.45, "below_conduction_band_eV": 0.69}, {"charges": "0/-1", "above_valence_band_eV": 0.6, "below_conduction_band_eV": 0.54}, {"charges": "-1/-2", "above_valence_band_eV": 0.92, "below_conduction_band_eV": 0.23}], "capture_of_a_carrier": {"check_of_the_relaxation_energy": {"method": "r²SCAN in VASP, on its own structures, corrected for each cell's size", "in_the_first_supercell_at_one_k_point_eV": 0.19, "in_128_atoms_with_four_k_points_eV": 0.06, "note": "With those four the defect's level is a partly filled band, which can hide a real Jahn–Teller distortion, so that cell's value may itself be too low."}, "doubt": "In r²SCAN a larger supercell with four k-points makes the relaxation energy 68% lower. With those four the defect's level is a partly filled band, which can hide a real Jahn–Teller distortion, so that cell's value may itself be too low. Neither cell's value is known to be right. This capture's own is the first cell's, so it and the distance, Huang–Rhys factor, barrier and emission that go with it can't be trusted. The zero-phonon line doesn't depend on it.", "charge_before": -1, "captures": "hole", "zero_phonon_line_eV": 0.6, "relaxation_energy_eV": 0.22, "mean_phonon_energy_meV": 28, "huang_rhys_factor": null, "classical_barrier_to_nonradiative_capture_eV": null, "emission_peak_if_radiative_eV": null, "emission_width_at_300_K_eV": null}}}, "DD-RSH-CAM": {"method": {"name": "DD-RSH-CAM supercell at one k-point, with the atoms relaxed from where r²SCAN left them after a search in PBEsol, and corrected for its size, with r²SCAN's changes of energy in a larger supercell of 128 atoms at four k-points", "program": "Our DFT code, after the semilocal runs in VASP 6.6.1, with our own scripts for the search, the relaxations and the size correction", "known_error": "As it's run here, against 16 measured levels of s and p elements on a site (13 in Si or Ge), this method was 0.10 eV off on average, or 10% of the gap (42% at worst), and mostly too high, where guessing mid-gap is 31% off. That passed our mark. It gave no value for 2 more. The tests of the method as it's run here weren't blind: the calculation, and our rules for which values count, were refined after results on those cases had been seen, though nothing was fitted to them."}, "values": {"host_band_gap_eV": 1.09, "stable_charges": [1, 0, -1, -2], "transition_levels": [{"charges": "+1/0", "above_valence_band_eV": 0.43, "below_conduction_band_eV": 0.66}, {"charges": "0/-1", "above_valence_band_eV": 0.59, "below_conduction_band_eV": 0.5}, {"charges": "-1/-2", "above_valence_band_eV": 0.9, "below_conduction_band_eV": 0.19}]}}}, "formation_energy_from_the_elements_in_mid_gap": {"about": "The guest comes from its element at 0 K, and any atom that it replaces returns to its own, so no compound limits their chemical potentials. The Fermi level is in the middle of HSE06's gap, and each method has its own lowest charge there. The elements have r²SCAN's structures and magnetic orders in each method, but for weak moments and moves worth under 0.05 eV, and any change that r²SCAN found in a larger supercell is added in each. Unless it's noted otherwise, the r²SCAN and rev-vdW-DF2 values are VASP's, shifted by our DFT code's difference from it on single points in r²SCAN. The HSE06 value comes from the same code and supercells as its levels, with no dispersion forces. The rev-vdW-DF2 value comes from single points in VASP on r²SCAN's structures and spins, at each charge within 0.5 eV of the lowest in r²SCAN. HSE06's and rev-vdW-DF2's formation energies haven't been checked against measurements.", "r²SCAN": {"program": "VASP, shifted towards our DFT code", "charge": 0, "energy_eV": 3.08}, "HSE06": {"program": "our DFT code", "charge": 0, "energy_eV": 3.4, "by_charge_with_fermi_level_at_valence_band_top_eV": {"+1": 2.95, "0": 3.4, "−1": 4.0, "−2": 4.92}}, "rev-vdW-DF2": {"program": "VASP, shifted towards our DFT code", "charge": 0, "energy_eV": 2.67}, "agreement": {"on_the_sign": "they agree", "spread_eV": 0.73, "spread_as_percent_of_the_mean_size": 24}}, "explaining_quantities": {"about": "These are for the first supercell, and the charges that came out stable, except those whose energy is only an estimate. Each functional relaxes from the last one's structure, and stops once it's predicted to gain under 8 meV more (16 in r²SCAN, after its first step), so distances may be a few hundredths of an Å off its own minimum, or still the last one's. One k-point can split bonds that should be equal, by as much as 6% for a soft centre in a narrow gap, and so a splitting of that size doesn't show a real distortion. A guest's move off its site may be false too. Orbitals are Kohn–Sham ones at the supercell's one k-point, which misses the band edges, and count from that functional's own valence-band top with no correction for the cell's charge, so they aren't transition levels. The nearest atoms needn't all be bonded.", "host_band_edges_on_r²SCAN's_structure_with_the_mean_potentials_aligned": {"r²SCAN": {"valence_band_top_eV": 0.0, "conduction_band_bottom_eV": 0.79}, "HSE06": {"valence_band_top_eV": -0.26, "conduction_band_bottom_eV": 0.88}}, "host_static_permittivity_in_r²SCAN_principal_values": [11.7, 11.7, 11.7], "r²SCAN": {"moments_and_shares": "within VASP's atomic spheres", "nearest_atoms_of_the_replaced_atom_Å": {"Si": [2.35, 2.35, 2.36, 2.36]}, "by_charge": {"+2": {"nearest_atoms_Å": {"Si": [2.74, 2.74, 3.03, 3.06, 3.23, 3.24, 3.24, 3.24]}, "guest_off_its_site_Å": 1.17, "largest_move_of_a_host_atom_Å": 0.85, "the_cell's_moment_μB": 0, "highest_filled_orbital": {"eV": -0.35, "percent_on_the_guest": 0}, "lowest_empty_orbital": {"eV": 0.15, "percent_on_the_guest": 14}}, "+1": {"nearest_atoms_Å": {"Si": [2.73, 2.73, 2.96, 2.97, 3.25, 3.25, 3.25, 3.25]}, "largest_move_of_a_host_atom_Å": 0.84, "the_cell's_moment_μB": 1, "moment_on_the_guest_μB": 0.06, "highest_filled_orbital": {"eV": 0.01, "percent_on_the_guest": 14}, "lowest_empty_orbital": {"eV": 0.36, "percent_on_the_guest": 14}}, "0": {"nearest_atoms_Å": {"Si": [2.73, 2.78, 2.92, 2.92, 3.14, 3.14, 3.34, 3.35, 3.4]}, "guest_off_its_site_Å": 1.19, "largest_move_of_a_host_atom_Å": 1.14, "the_cell's_moment_μB": 0, "highest_filled_orbital": {"eV": 0.11, "percent_on_the_guest": 11}, "lowest_empty_orbital": {"eV": 0.82, "percent_on_the_guest": 7}}, "-1": {"nearest_atoms_Å": {"Si": [2.75, 2.78, 2.87, 2.87, 3.11, 3.12]}, "guest_off_its_site_Å": 1.09, "largest_move_of_a_host_atom_Å": 1.3, "the_cell's_moment_μB": 1, "moment_on_the_guest_μB": 0.04, "highest_filled_orbital": {"eV": 0.46, "percent_on_the_guest": 8}, "lowest_empty_orbital": {"eV": 0.85, "percent_on_the_guest": 10}}, "-2": {"nearest_atoms_Å": {"Si": [2.74, 2.8, 2.81, 2.83, 3.09, 3.11, 3.24]}, "guest_off_its_site_Å": 1.05, "largest_move_of_a_host_atom_Å": 1.47, "the_cell's_moment_μB": 0, "highest_filled_orbital": {"eV": 0.41, "percent_on_the_guest": 12}, "lowest_empty_orbital": {"eV": 1.24, "percent_on_the_guest": 2}}}}, "HSE06": {"moments_and_shares": "Hirshfeld's and Voronoi's, in our DFT code", "nearest_atoms_of_the_replaced_atom_Å": {"Si": [2.35, 2.35, 2.36, 2.36]}, "by_charge": {"+1": {"nearest_atoms_Å": {"Si": [2.73, 2.73, 2.93, 2.95, 3.26, 3.26, 3.26, 3.26]}, "largest_move_of_a_host_atom_Å": 0.83, "the_cell's_moment_μB": 1, "moment_on_the_guest_μB": 0.13, "highest_filled_orbital": {"eV": 0.04, "percent_on_the_guest": 10}, "lowest_empty_orbital": {"eV": 0.64, "percent_on_the_guest": 9}}, "0": {"nearest_atoms_Å": {"Si": [2.73, 2.77, 2.89, 2.89, 3.16, 3.16, 3.35, 3.35]}, "guest_off_its_site_Å": 1.16, "largest_move_of_a_host_atom_Å": 1.13, "the_cell's_moment_μB": 0, "highest_filled_orbital": {"eV": 0.12, "percent_on_the_guest": 8}, "lowest_empty_orbital": {"eV": 1.18, "percent_on_the_guest": 5}}, "-1": {"nearest_atoms_Å": {"Si": [2.74, 2.78, 2.85, 2.86, 3.11, 3.12]}, "guest_off_its_site_Å": 1.09, "largest_move_of_a_host_atom_Å": 1.3, "the_cell's_moment_μB": 1, "moment_on_the_guest_μB": 0.08, "highest_filled_orbital": {"eV": 0.49, "percent_on_the_guest": 5}, "lowest_empty_orbital": {"eV": 1.16, "percent_on_the_guest": 6}}, "-2": {"nearest_atoms_Å": {"Si": [2.74, 2.77, 2.8, 2.82, 3.08, 3.1, 3.21]}, "guest_off_its_site_Å": 1.07, "largest_move_of_a_host_atom_Å": 1.47, "the_cell's_moment_μB": 0, "highest_filled_orbital": {"eV": 0.37, "percent_on_the_guest": 6}, "lowest_empty_orbital": {"eV": 1.61, "percent_on_the_guest": 1}}}}, "DD-RSH-CAM": {"moments_and_shares": "Hirshfeld's and Voronoi's, in our DFT code", "nearest_atoms_of_the_replaced_atom_Å": {"Si": [2.35, 2.35, 2.36, 2.36]}, "by_charge": {"+1": {"nearest_atoms_Å": {"Si": [2.74, 2.74, 2.93, 2.94, 3.25, 3.25, 3.26, 3.26]}, "largest_move_of_a_host_atom_Å": 0.84, "the_cell's_moment_μB": 1, "moment_on_the_guest_μB": 0.12, "highest_filled_orbital": {"eV": 0.03, "percent_on_the_guest": 9}, "lowest_empty_orbital": {"eV": 0.64, "percent_on_the_guest": 9}}, "0": {"nearest_atoms_Å": {"Si": [2.74, 2.78, 2.9, 2.9, 3.15, 3.15, 3.34, 3.35, 3.41, 3.42]}, "guest_off_its_site_Å": 1.18, "largest_move_of_a_host_atom_Å": 1.14, "the_cell's_moment_μB": 0, "highest_filled_orbital": {"eV": 0.09, "percent_on_the_guest": 8}, "lowest_empty_orbital": {"eV": 1.18, "percent_on_the_guest": 5}}, "-1": {"nearest_atoms_Å": {"Si": [2.75, 2.78, 2.86, 2.86, 3.1, 3.11]}, "guest_off_its_site_Å": 1.1, "largest_move_of_a_host_atom_Å": 1.31, "the_cell's_moment_μB": 1, "moment_on_the_guest_μB": 0.08, "highest_filled_orbital": {"eV": 0.47, "percent_on_the_guest": 5}, "lowest_empty_orbital": {"eV": 1.15, "percent_on_the_guest": 6}}, "-2": {"nearest_atoms_Å": {"Si": [2.74, 2.77, 2.8, 2.82, 3.07, 3.09, 3.2]}, "guest_off_its_site_Å": 1.08, "largest_move_of_a_host_atom_Å": 1.48, "the_cell's_moment_μB": 0, "highest_filled_orbital": {"eV": 0.35, "percent_on_the_guest": 7}, "lowest_empty_orbital": {"eV": 1.55, "percent_on_the_guest": 1}}}}}, "structure": {"host": {"relaxed_in": "r²SCAN", "relaxed_by": "our DFT code", "origin_choice": 2, "cell": {"a": 5.444}, "sites": [["Si", "8a", 0.125, 0.125, 0.125]], "starting_structure": "a measured one from the Crystallography Open Database"}, "defect_in_r²SCAN": {"supercell_vectors_Å": [[8.167, -8.167, 0.0], [8.167, 0.0, 8.167], [0.0, -8.167, 8.167]], "the_16_nearest_atoms_from_the_guest_by_charge_Å": {"+2": [["Si", 1.9, -1.88, 0.57], ["Si", -1.89, 1.9, 0.57], ["Si", 1.21, 1.21, -2.5], ["Si", -1.21, -1.21, -2.53], ["Si", 0.02, -2.81, 1.61], ["Si", -2.81, 0.02, 1.6], ["Si", 2.83, 0.01, 1.58], ["Si", 0.01, 2.83, 1.58], ["Si", -1.32, -1.31, 2.89], ["Si", 1.34, 1.34, 2.87], ["Si", -2.64, -2.63, -1.21], ["Si", 2.66, 2.66, -1.22], ["Si", 2.81, -2.78, -1.3], ["Si", -2.79, 2.82, -1.3], ["Si", -1.34, -4.06, 0.15], ["Si", -4.07, -1.34, 0.15]], "+1": [["Si", -1.89, 1.89, 0.56], ["Si", 1.89, -1.89, 0.57], ["Si", 1.2, 1.2, -2.43], ["Si", -1.2, -1.19, -2.45], ["Si", 0.02, -2.82, 1.61], ["Si", 2.83, -0.01, 1.6], ["Si", -2.82, 0.02, 1.61], ["Si", -0.01, 2.83, 1.6], ["Si", 1.33, 1.33, 2.87], ["Si", -1.33, -1.32, 2.88], ["Si", -2.65, -2.65, -1.21], ["Si", 2.66, 2.66, -1.22], ["Si", 2.8, -2.79, -1.3], ["Si", -2.8, 2.81, -1.29], ["Si", 0.0, 0.01, 4.29], ["Si", -1.36, -4.07, 0.16]], "0": [["Si", -1.92, 1.91, 0.3], ["Si", 1.9, -1.9, 0.69], ["Si", 1.02, 1.36, -2.37], ["Si", -1.36, -1.03, -2.37], ["Si", -0.15, -2.68, 1.63], ["Si", 2.69, 0.14, 1.62], ["Si", -0.21, 2.96, 1.55], ["Si", -2.96, 0.21, 1.55], ["Si", 1.14, 1.5, 2.83], ["Si", -1.5, -1.14, 2.84], ["Si", 2.52, -2.53, -1.42], ["Si", 2.48, 2.84, -1.23], ["Si", -2.84, -2.49, -1.23], ["Si", -1.54, -3.9, 0.16], ["Si", 3.9, 1.55, 0.16], ["Si", -0.18, 0.18, 4.27]], "-1": [["Si", -1.92, 1.92, 0.42], ["Si", 1.83, -1.82, 1.05], ["Si", -1.52, -0.93, -2.25], ["Si", 0.93, 1.52, -2.24], ["Si", -0.31, -2.51, 1.82], ["Si", 2.51, 0.32, 1.82], ["Si", -3.07, 0.34, 1.72], ["Si", -0.34, 3.07, 1.72], ["Si", 2.37, -2.37, -1.15], ["Si", -1.66, -1.01, 3.05], ["Si", 1.02, 1.67, 3.05], ["Si", -2.98, -2.36, -1.07], ["Si", 2.36, 2.98, -1.07], ["Si", -1.68, -3.75, 0.34], ["Si", 3.76, 1.69, 0.34], ["Si", 2.36, 0.37, -3.7]], "-2": [["Si", 1.93, -1.87, 0.54], ["Si", -1.66, 1.72, 1.45], ["Si", -0.72, -1.74, -2.08], ["Si", 1.78, 0.76, -2.06], ["Si", -2.24, -0.52, 2.05], ["Si", 0.57, 2.27, 2.05], ["Si", -2.2, 2.23, -0.81], ["Si", 0.6, -3.21, 1.94], ["Si", 3.27, -0.56, 1.94], ["Si", -0.78, -1.88, 3.3], ["Si", -2.13, -3.17, -0.83], ["Si", 1.93, 0.82, 3.3], ["Si", 3.21, 2.18, -0.83], ["Si", -3.52, -1.86, 0.58], ["Si", 1.9, 3.56, 0.58], ["Si", -2.16, -0.55, -3.48]]}}}, "notes": {"on all the methods": ["Charges from +2 to −2 were calculated, in a supercell of 54 atoms whose images lie 11.5 Å apart. There, at one mean-value k-point, away from Γ, VASP relaxed 84 defect structures with PBEsol, and then, with r²SCAN, the best at each charge that the defect held. A relaxation stops, often at its first step in the second functional, once it is predicted to gain under 4 meV more in the first or 8 meV in the second (16 after its first step), and that gain is counted. One that runs out of steps may have up to 50 meV left. The size correction (after Kumagai and Oba) uses a static permittivity of 11.7. Of the structures in PBEsol, 60 began from random distortions, at charges of +2, +1, 0, −1 and −2. Where PBEsol left other forms near the best there, the lowest few were relaxed in r²SCAN too. Last, five in PBEsol began from the best structure of a nearby charge. That stage, with its finds carried to nearby charges, lowered the first supercell's own state by 0.38 eV at −2. Since the first supercell's size can decide between close structures, six more of them, at charges of +2, +1, 0, −1 and −2, were relaxed in r²SCAN in a larger one too. No clearly lower state came of that.", "Only the nearest neighbours are listed, so longer bonds may be left out.", "Every value leaves out spin–orbit coupling, which in r²SCAN narrows the host's gap by 0.02 eV (2%).", "The host was relaxed with its symmetry kept. On a coarser k-mesh that both codes took, VASP's gap with the supercell's PAW files differs from our DFT code's in HSE06 by +0.010 eV (+0.9%), and in DD-RSH-CAM by +0.034 eV (+3.1%).", "DD-RSH-CAM's share of exact exchange comes from the electronic permittivity in r²SCAN, and wasn't made self-consistent. Fitted to the screening in the random-phase approximation on r²SCAN's bands, its inverse range is 1.23 Å⁻¹.", "The search can still miss a lower structure. In 91 settled defects of a random sample, twelve further random starting structures at each charge that they held lowered the least energy at some Fermi level by over 0.1 eV in 11, in r²SCAN's first supercell. The median of those falls was 0.4 eV (17% of the gap), and the largest 1.9 eV. Counting unstable charges too, 27 of 424 states fell by over 0.1 eV. This record's values include no such further random structures.", "At a charge of −2, the stage with random starts replaced the search's earlier state, for a gain of under 0.5 eV. That earlier state may not have gone on to any larger supercell or hybrid, where it could be the lower. ", "To scale any error here, 0.1 eV is 8.8% of this crystal's gap in HSE06. The tests and other runs of ours that the methods' notes cite mostly used earlier builds of the programs."], "on r²SCAN": ["Aligned by the mean electrostatic potential, HSE06's valence-band top lies 0.26 eV below r²SCAN's, and its conduction-band bottom 0.09 eV above r²SCAN's, whose gap is 0.79 eV with the supercell's settings. Unless it is said below, a deep level stays put while those edges move, so its depth changes by that edge's shift.", "With r²SCAN, VASP also relaxed the states that are stable or nearly so in a larger supercell, of 128 atoms whose images lie 15.4 Å apart, and corrected them likewise. That changed their energies by +0.53 eV at +2, +0.60 eV at +1, +0.76 eV at 0, +0.40 eV at −1 and +0.20 eV at −2. In that cell they and the perfect crystal were last relaxed with four k-points in place of one, which by itself changed their energies by up to 0.35 eV. The results include those changes, while the structures and the relaxation that follows a capture are the first cell's. Any other charge takes the change of the nearest one that was repeated. Counting from the valence-band top, the first cell alone gave (+1/0) at 0.36 eV; (0/−1) at 1.04 eV. A still larger cell might move (+1/0), (0/−1), (−1/−2) and the formation energy by up to as much again, either way.", "At a charge of −2, it has 7 Si at 2.74 to 3.24 Å, where Si had 4 Si at 2.36 Å, and lies 1.1 Å off the site, and one Si atom has moved 1.5 Å away from the defect's site. At a charge of −1, with one unpaired electron and 38% of the atoms' spin on two Si, it has 6 Si at 2.75 to 3.12 Å, where Si had 4 Si at 2.36 Å, and lies 1.1 Å off the site, and one Si atom has moved 1.3 Å away from the defect's site. At a charge of 0, it has 6 Si at 2.73 to 3.14 Å, where Si had 4 Si at 2.36 Å, and lies 1.2 Å off the site, and one Si atom has moved 1.1 Å away from the defect's site. At a charge of +1, with one unpaired electron and 65% of the atoms' spin on four Si and one Ca, it has 8 Si at 2.73 to 3.25 Å, where Si had 4 Si at 2.36 Å, and lies 1.2 Å off the site, and 2 Si atoms have moved 0.8 Å away from the defect's site. At a charge of +2, it has 8 Si at 2.74 to 3.24 Å, where Si had 4 Si at 2.36 Å, and lies 1.2 Å off the site, and 2 Si atoms have moved 0.8 Å away from the defect's site.", "At a charge of +1 the defect can capture an electron from the conduction-band bottom, which frees 0.61 eV. The atoms then move, by 3.9 amu^½ Å in mass-weighted distance, and give 0.14 eV to phonons. By the forces that set off that motion, the phonons' mean energy is 36 meV. Any error in HSE06's gap passes into these energies. In our tests of an earlier version of this method in GaN, emission peaks were 0.15 to 0.9 eV too low, or 4 to 26% of its gap. In r²SCAN a larger supercell with four k-points makes the relaxation energy 43% lower. If the defect's level is nearly degenerate, those four can hide a real Jahn–Teller distortion, and that cell's value may itself be too low. Neither cell's value is known to be right. This capture's own is the first cell's, so it and the distance, Huang–Rhys factor, barrier and emission that go with it can't be trusted. The zero-phonon line doesn't depend on it.", "That near the valence-band top, and at so high a charge, (+2/+1) may not lie in the gap at all, given the error of the correction for the cell's size. That near the conduction-band bottom, and at so high a charge, (−1/−2) may not lie in the gap at all, given the error of the correction for the cell's size.", "The supercell's shape and volume were held, and the strain around this Ca reaches its images, so the formation energies may be too high or too low.", "The level (+2/+1) lies inside r²SCAN's own valence band, and would leave the gap if it moved with that edge to HSE06's. The level (−1/−2) lies inside r²SCAN's own conduction band, and would leave the gap if it moved with that edge to HSE06's. The charge 0 is stable by only 0.07 eV, which is within this method's error, so it may not be stable at all.", "The chemical potentials rest on energies at 0 K in r²SCAN, by our DFT code, of the elements, the host and any competing phases, each relaxed within its symmetry and searched for lower magnetic states in small cells. Those phases were picked from lists of known and predicted crystals by earlier calculations and learned potentials' estimates, so one may have been missed. Unmeasured cells that seem to be only the host with a little of the guest weren't counted.", "At a charge of +1 and 0 the larger supercell changed the energy by far more than is usual, so the two cells may have relaxed to different structures, and the energies and levels there are less sure."], "on HSE06": ["Our DFT code then relaxed the perfect cell and six of the defect's structures in HSE06, on the same lattice. The perfect cell's atoms hardly moved. The valence-band top is the perfect cell's highest level, moved by HSE06's step from its k-point to the true top, and the gap of 1.1 eV is HSE06's by our DFT code.", "At each structure's end our DFT code searched for a lower electronic state, with the net spin free. The atoms were held in that search, so it can miss a state that is lower only once they have moved. For the states that count it found none more than 0.03 eV lower.", "With r²SCAN, VASP also relaxed the states that are stable or nearly so in a larger supercell, of 128 atoms whose images lie 15.4 Å apart, and corrected them likewise. That changed their energies by +0.53 eV at +2, +0.60 eV at +1, +0.76 eV at 0, +0.40 eV at −1 and +0.20 eV at −2. In that cell they and the perfect crystal were last relaxed with four k-points in place of one, which by itself changed their energies by up to 0.35 eV. HSE06 wasn't run in that cell, and its energies at those charges are given the same changes. A still larger cell might move a level by up to as much again, either way. Any other charge takes the change of the nearest one that was repeated.", "As the Fermi level rises through the gap, the defect's charge goes from +1 to 0, then −1, then −2. (+1/0) lies 0.45 eV above the valence-band top and 0.69 eV below the conduction-band bottom. (0/−1) lies 0.60 eV above the valence-band top and 0.54 eV below the conduction-band bottom. (−1/−2) lies 0.92 eV above the valence-band top and 0.23 eV below the conduction-band bottom.", "Counting from the valence-band top, the study from r²SCAN's energies, in the same gap, has (+2/+1) at 0.02 eV; (+1/0) at 0.53 eV; (0/−1) at 0.68 eV; (−1/−2) at 1.05 eV.", "At a charge of −2, it has 7 Si at 2.74 to 3.21 Å, where Si had 4 Si at 2.36 Å, and lies 1.1 Å off the site, and one Si atom has moved 1.5 Å away from the defect's site. At a charge of −1, with one unpaired electron and 32% of the atoms' spin on two Si, it has 6 Si at 2.74 to 3.12 Å, where Si had 4 Si at 2.36 Å, and lies 1.1 Å off the site, and one Si atom has moved 1.3 Å away from the defect's site. At a charge of 0, it has 6 Si at 2.73 to 3.16 Å, where Si had 4 Si at 2.36 Å, and lies 1.2 Å off the site, and one Si atom has moved 1.1 Å away from the defect's site. At a charge of +1, with one unpaired electron and 58% of the atoms' spin on four Si and one Ca, it has 8 Si at 2.73 to 3.26 Å, where Si had 4 Si at 2.36 Å, and lies 1.1 Å off the site, and 2 Si atoms have moved 0.8 Å away from the defect's site.", "The defect's own relaxation in HSE06 gained 0.01 eV at +2, 0.01 eV at +1, 0.02 eV at 0, 0.01 eV at −1 and 0.01 eV at −2.", "At a charge of −1 the defect can capture a hole from the valence-band top, which frees 0.60 eV. The atoms then move, by 2.8 amu^½ Å in mass-weighted distance, and give 0.22 eV to phonons. By the forces that set off that motion, the phonons' mean energy is 28 meV. Any error in HSE06's gap passes into these energies. This hybrid's light, as it's calculated here, wasn't checked against measurement. In r²SCAN a larger supercell with four k-points makes the relaxation energy 68% lower. With those four the defect's level is a partly filled band, which can hide a real Jahn–Teller distortion, so that cell's value may itself be too low. Neither cell's value is known to be right. This capture's own is the first cell's, so it and the distance, Huang–Rhys factor, barrier and emission that go with it can't be trusted. The zero-phonon line doesn't depend on it.", "That near the conduction-band bottom, and at so high a charge, (−1/−2) may not lie in the gap at all, given the error of the correction for the cell's size.", "The charge 0 is stable by only 0.07 eV, which is within this method's error, so it may not be stable at all.", "At a charge of +1 and 0 the larger supercell changed the energy by far more than is usual, so the two cells may have relaxed to different structures, and the energies and levels there are less sure. The capture's numbers may then be far off, since its energy includes that change, and its relaxation is the first cell's."], "on DD-RSH-CAM": ["Our DFT code then relaxed the perfect cell and six of the defect's structures in DD-RSH-CAM, on the same lattice. The perfect cell's atoms hardly moved. The valence-band top is the perfect cell's highest level, moved by DD-RSH-CAM's step from its k-point to the true top, and the gap of 1.1 eV is DD-RSH-CAM's by our DFT code. DD-RSH-CAM's share of exact exchange falls from 100% at short range to 8% at long range, which is the inverse of the crystal's electronic permittivity, and is half way between at 0.4 Å.", "At each structure's end our DFT code searched for a lower electronic state, with the net spin free. The atoms were held in that search, so it can miss a state that is lower only once they have moved. For the states that count it found none more than 0.03 eV lower.", "With r²SCAN, VASP also relaxed the states that are stable or nearly so in a larger supercell, of 128 atoms whose images lie 15.4 Å apart, and corrected them likewise. That changed their energies by +0.53 eV at +2, +0.60 eV at +1, +0.76 eV at 0, +0.40 eV at −1 and +0.20 eV at −2. In that cell they and the perfect crystal were last relaxed with four k-points in place of one, which by itself changed their energies by up to 0.35 eV. DD-RSH-CAM wasn't run in that cell, and its energies at those charges are given the same changes. A still larger cell might move a level by up to as much again, either way. Any other charge takes the change of the nearest one that was repeated.", "As the Fermi level rises through the gap, the defect's charge goes from +1 to 0, then −1, then −2. (+1/0) lies 0.43 eV above the valence-band top and 0.66 eV below the conduction-band bottom. (0/−1) lies 0.59 eV above the valence-band top and 0.50 eV below the conduction-band bottom. (−1/−2) lies 0.90 eV above the valence-band top and 0.19 eV below the conduction-band bottom.", "Counting from the valence-band top, the study from r²SCAN's energies, in HSE06's gap of 1.1 eV, has (+2/+1) at 0.02 eV; (+1/0) at 0.53 eV; (0/−1) at 0.68 eV; (−1/−2) at 1.05 eV.", "At a charge of −2, it has 7 Si at 2.74 to 3.20 Å, where Si had 4 Si at 2.36 Å, and lies 1.1 Å off the site, and one Si atom has moved 1.5 Å away from the defect's site. At a charge of −1, with one unpaired electron and 31% of the atoms' spin on two Si, it has 6 Si at 2.75 to 3.11 Å, where Si had 4 Si at 2.36 Å, and lies 1.1 Å off the site, and one Si atom has moved 1.3 Å away from the defect's site. At a charge of 0, it has 6 Si at 2.74 to 3.15 Å, where Si had 4 Si at 2.36 Å, and lies 1.2 Å off the site, and one Si atom has moved 1.1 Å away from the defect's site. At a charge of +1, with one unpaired electron and 56% of the atoms' spin on four Si and one Ca, it has 8 Si at 2.74 to 3.26 Å, where Si had 4 Si at 2.36 Å, and lies 1.1 Å off the site, and 2 Si atoms have moved 0.8 Å away from the defect's site.", "The defect's own relaxation in DD-RSH-CAM gained 0.01 eV at +2, 0.01 eV at +1, 0.01 eV at 0, 0.01 eV at −1 and 0.01 eV at −2.", "At a charge of −1 the defect can capture a hole from the valence-band top, which frees 0.59 eV. The atoms then move, by 2.8 amu^½ Å in mass-weighted distance, and give 0.20 eV to phonons. By the forces that set off that motion, the phonons' mean energy is 28 meV. Any error in DD-RSH-CAM's gap passes into these energies. This hybrid's light, as it's calculated here, wasn't checked against measurement. In r²SCAN a larger supercell with four k-points makes the relaxation energy 68% lower. With those four the defect's level is a partly filled band, which can hide a real Jahn–Teller distortion, so that cell's value may itself be too low. Neither cell's value is known to be right. This capture's own is the first cell's, so it and the distance, Huang–Rhys factor, barrier and emission that go with it can't be trusted. The zero-phonon line doesn't depend on it.", "That near the conduction-band bottom, and at so high a charge, (−1/−2) may not lie in the gap at all, given the error of the correction for the cell's size.", "The charge 0 is stable by only 0.08 eV, which is within this method's error, so it may not be stable at all.", "At a charge of +1 and 0 the larger supercell changed the energy by far more than is usual, so the two cells may have relaxed to different structures, and the energies and levels there are less sure. The capture's numbers may then be far off, since its energy includes that change, and its relaxation is the first cell's."]}, "run_times": ["HSE06 single point, with a search for lower states, in our DFT code (54 atoms): 11 s on one H100.", "HSE06 relaxation, with a search for lower states, in our DFT code, 4 runs (54 atoms): 11 to 22 s each on one H200.", "HSE06 band edges of the host in our DFT code (2 atoms): 4 s on 16 vCPUs (AMD EPYC).", "HSE06 relaxation, with a search for lower states, in our DFT code, 3 runs (54 atoms): 13 to 39 s each on one H100.", "DD-RSH-CAM single point, with a search for lower states, in our DFT code (54 atoms): 16 s on one H100.", "DD-RSH-CAM relaxation, with a search for lower states, in our DFT code, 5 runs (54 atoms): 11 to 35 s each on one H100.", "DD-RSH-CAM band edges of the host in our DFT code (2 atoms): 5 s on 16 vCPUs (AMD EPYC).", "DD-RSH-CAM relaxation, with a search for lower states, in our DFT code, 2 runs (54 atoms): 21 to 29 s each on one H200.", "HSE06 single point, with a search for lower states, in our DFT code (54 atoms): 10 s on one H200.", "DD-RSH-CAM single point, with a search for lower states, in our DFT code (54 atoms): 18 s on one H200.", "HSE06 single point of a reference in our DFT code, 2 runs (1 to 2 atoms): 7 to 12 s each on 8 vCPUs (AMD EPYC).", "r²SCAN single point, with a search for lower states, in our DFT code, 6 runs (54 atoms): 25 to 46 s each on 8 vCPUs (AMD EPYC).", "r²SCAN single point of a reference in our DFT code, 2 runs (1 to 2 atoms): 3 s each on 8 vCPUs (AMD EPYC).", "G₀W₀ of the host in our DFT code (2 atoms): 4 s on 32 vCPUs (AMD EPYC).", "G₀W₀ of a doped supercell in our DFT code, 3 runs (54 atoms): 24 to 59 s each on 16 vCPUs (AMD EPYC)."]}